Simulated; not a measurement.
{"formula": "KMn2PdBr8", "space_group": "P-1", "property": "refractive index and optical absorption", "method": {"name": "r²SCAN+U+rVV10 by independent particles, moved to HSE06's gap, without excitons, local fields, phonons or spin–orbit coupling", "program": "dft", "known_error": "We have no test on magnets, and in our tests on 54 other crystals with direct gaps over 1.2 eV, it missed the refractive index measured below the gap by 3% on average."}, "notes": ["The onsets share the error of HSE06's gap. In our tests on 44 magnetic insulators of 3d metals, HSE06 missed the measured gap, mostly an edge of absorption, by 0.7 eV on average, and was usually too wide.", "The remaining notes are on the crystal's structure and ground state.", "r²SCAN+U+rVV10 can choose the wrong magnetic order, or give one to a crystal that really has none."], "caution": "Some of these results are doubtful; see the notes after them.", "values": {"refractive_index_at_long_wavelengths": 2.35, "electronic_permittivity": 5.52, "refractive_index_at_589_nm": 2.16, "refractive_index_at_589_nm_by_polarisation": {"at 52° from c": 2.12, "at 41° from c": 2.0, "at 31° from b": 2.47}, "birefringence_at_long_wavelengths": 0.159, "birefringence_at_589_nm": 0.467, "abbe_number": null, "onset_of_direct_absorption_at_1_per_μm_eV": 1.38, "onset_above_band_gap_eV": 0.07, "onset_of_direct_absorption_at_10_per_μm_eV": 1.78, "direct_absorption_at_589_nm_per_μm": 25, "efficiency_of_an_ideal_solar_cell_0.5_μm_thick_by_direct_absorption_percent": 31.0}, "structure": {"cell": {"a": 6.505, "b": 6.572, "c": 9.134, "alpha": 91.85, "beta": 92.88, "gamma": 116.66}, "sites": [["K", "1a", 0, 0, 0], ["Mn", "2i", 0.3379, 0.6714, 0.269], ["Pd", "1b", 0, 0, 0.5], ["Br", "2i", 0.0402, 0.3196, 0.674], ["Br", "2i", 0.3001, 0.9565, 0.6549], ["Br", "2i", 0.3171, 0.2957, 0.328], ["Br", "2i", 0.3296, 0.6807, 0.0019]], "relaxed_in": "r²SCAN+U+rVV10 (U = 1.7 eV on Mn)", "starting_structure": "a calculated one from the Alexandria database"}, "ground_state": {"method": "r²SCAN+U+rVV10", "program": "dft", "energy_above_hull_meV_per_atom": 100, "magnetic_order": "antiferromagnetic", "kind_of_order_is_decided_in_this_method": false}, "notes_on_the_results": {"notes": ["Every transition is moved up by 0.72 eV, which makes the least direct gap 1.36 eV, as in HSE06. The band gap in HSE06 is 1.30 eV, and without phonons nothing is absorbed between the two.", "The transition across r²SCAN+U+rVV10's least direct gap is forbidden or nearly so: its Kane energy 2|p|²/m is under 0.01 eV. No transition at that point up to 3.0 eV higher has a mean Kane energy of 1 eV.", "Some polarisation reaches 1 per μm at 1.36 eV, and at 1.44 eV all of them do, a spread of 0.08 eV. The first polarisation lies at 38° from a and the last at 46° from b, 75° apart.", "Up to 8 eV, the mean ε₂, smoothed by 0.1 eV, has peaks of 5.5 at 2.0 eV, 3.5 at 2.9 eV and 2.3 at 5.9 eV.", "Light of 589 nm lies above the direct gap, so the index there is the real part of a complex one, which we haven't tested and which can change fast with the wavelength. The mean index doesn't rise from 656 nm to 486, where it is 2.89 and 2.03, so it has no Abbe number.", "Sunlight (AM1.5G) offers 35.7 mA/cm² above the band gap of 1.30 eV, of which a film 500 nm thick on a mirror, with no reflection at its front, absorbs 33.4 by direct transitions. With only the radiative loss of a perfect absorber with that gap, a film's efficiency would be 31.0%. That is as uncertain as the absorption near the edge.", "The shift exceeds the gap that it corrects, so the strength of the absorption near the edge is uncertain. Where that absorption is strong, the index is uncertain too, even at long wavelengths. In a magnet one shift for all transitions is crude, and those within an ion's own shell, which colour many such crystals, are missing.", "The remaining notes are on the crystal's structure and ground state.", "The crystal's relaxation began in space group P-3 with 12 atoms in the primitive cell, and didn't keep that symmetry.", "The magnetic order is undecided, since the states that were compared may fill their orbitals differently.", "Against the structure on which the magnetic orders were first compared, the lowest one's relaxation strains the crystal by up to 6.0% and shifts atoms by up to 0.14 Å.", "The crystal has moments on Pd, which has no U, and in our tests on such compounds the gap in r²SCAN+U+rVV10 was typically a third of HSE06's."]}, "run_times": {"this_property": ["HSE06 single point with band energies (24 atoms, 12 k-points, bands at 8 k-points, spin-polarised): 94 s on 32 vCPUs (Intel Xeon).", "r²SCAN+U+rVV10 single point with independent-particle optics (24 atoms, 72 k-points, 266 bands, k·p interpolation between the k-points, spin-polarised): 5.3 min on 16 vCPUs (Intel Xeon).", "r²SCAN+U+rVV10 single point with independent-particle optics (24 atoms, 72 k-points, 1 k-point for the optics, 68 empty bands, spin-polarised): 2.2 min on 16 vCPUs (Intel Xeon).", "Together these used 2.8 vCPU-hours."]}}